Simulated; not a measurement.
{"formula": "Bi2CdS4", "space_group": "C2/m", "property": "relaxed structure and ground state", "method": {"name": "r²SCAN", "program": "dft", "spin_orbit_shift_from": {"band gap": "r²SCAN+SOC", "formation energy": "r²SCAN+SOC"}, "in_general": "The crystal is relaxed with density functional theory in a plane-wave PAW code, using r²SCAN, a meta-GGA functional, with spin. DFT starts from a learned potential's guess (PET-MAD or PET-OMat) where that lies near the starting structure, and from the starting structure too where the guess goes far. A few collinear magnetic orders are tried wherever a moment survives, and the relaxation keeps the starting symmetry unless such an order lowers it. All this is at 0 K, for perfectly ordered crystals, without zero-point energy, spin–orbit coupling, a Hubbard U or long-range dispersion forces."}, "structure": {"cell": {"a": 13.144, "b": 3.995, "c": 14.911, "beta": 115.95}, "sites": [["Bi", "4i", 0.2184, 0, 0.3695], ["Bi", "4i", 0.3494, 0, 0.1378], ["Cd", "2a", 0, 0, 0], ["Cd", "2c", 0, 0, 0.5], ["S", "4i", 0.0037, 0, 0.1741], ["S", "4i", 0.1744, 0, 0.6796], ["S", "4i", 0.3353, 0, 0.9576], ["S", "4i", 0.3898, 0, 0.5523]], "relaxed_in": "r²SCAN", "starting_structure": "a calculated one from the Open Quantum Materials Database", "before_relaxation": {"space_group": "C2/m", "cell": {"a": 13.383, "b": 4.022, "c": 14.665, "beta": 116.51}, "sites": [["Bi", "4i", 0.2178, 0, 0.3686], ["Bi", "4i", 0.3482, 0, 0.1395], ["Cd", "2a", 0, 0, 0], ["Cd", "2c", 0, 0, 0.5], ["S", "4i", 0.0026, 0, 0.1753], ["S", "4i", 0.1722, 0, 0.6798], ["S", "4i", 0.332, 0, 0.9537], ["S", "4i", 0.389, 0, 0.5576]]}}, "values": {"volume_Å3_per_atom": 25.15, "density_g_per_cm3": 6.21, "formation_energy_eV_per_atom": -0.532, "cohesive_energy_eV_per_atom": 3.03, "band_gap_eV": 1.72, "least_direct_gap_eV": 1.88, "formation_energy_with_spin_orbit_eV_per_atom": -0.44, "band_gap_with_spin_orbit_eV": 1.28, "magnetic_order": "none"}, "notes_on_the_results": {"notes": ["Relaxed Bi₂CdS₄: space group C2/m, 14 atoms in the primitive cell, 25.15 Å³ per atom, 6.21 g/cm³", "Neighbours: Bi1 has 6 S at 2.67 to 3.04 Å [BiS₆ octahedron, uneven bonds, angles 85 to 97°]. Bi2 has 5 S (1 at 2.61, 2 at 2.73 and 2 at 2.98 Å) [2 more S at 3.50 Å]. Cd1 and Cd2 have 6 S at 2.57 to 2.81 Å [CdS₆ octahedron, angles 84 to 96°]. S1 has 1 Cd at 2.57 Å and 3 Bi (2 at 2.73 and 1 at 3.04 Å). S2 has 1 Cd at 2.66 Å and 2 Bi at 2.72 Å. S3 has 3 Bi (1 at 2.61 and 2 at 2.98 Å) and 2 Cd at 2.81 Å. S4 has 3 Bi (1 at 2.67 and 2 at 2.97 Å) and 2 Cd at 2.77 Å. The shortest Bi–Cd distance is 3.90 Å, Bi–Bi 4.00 Å and Cd–Cd 4.00 Å.", "Formation energy: −0.532 eV per atom, from rhombohedral Bi (space group R-3m), hcp Cd (space group P6_3/mmc) and orthorhombic S₈ (space group Fddd).", "Magnetism: no moments survive from a start with parallel spins.", "Band gap (r²SCAN): 1.72 eV, indirect, from a point near k = (0, 0.16, 0.48) to a point near k = (0.67, 0, 0). The least direct gap is 1.88 eV, at a point near k = (0.66, 0, −0.02). Here k is in the reciprocal axes of the conventional cell.", "Band gap in r²SCAN, with spin–orbit coupling: 1.28 eV, against 1.72 eV without it. With it the least direct gap is 1.44 eV.", "In r²SCAN the coupling raises the formation energy by 0.092 eV per atom, to −0.440."]}, "run_times": {"this_calculation": ["The learned potential PET-MAD, first guess at the structure, which DFT may not use (14 atoms): 14 s on 4 vCPUs (AMD EPYC).", "r²SCAN single point, 2 runs (14 atoms): 5 s (25 k-points) and 20 s (36 k-points, spin-polarised) on 4 vCPUs.", "r²SCAN relaxation, 2 runs (14 atoms): 10 s (144 k-points, 2 steps) and 14 s (36 k-points, 7 steps) on 16 vCPUs.", "r²SCAN single point with band energies, 2 runs (14 atoms, 36 k-points): 7 s (bands at 53 k-points) and 11 s (bands at 100 k-points) on 16 vCPUs (AMD EPYC).", "r²SCAN single point with band energies, 2 runs (14 atoms, 36 k-points): 8 s (bands at 25 k-points) and 8 s (bands at 15 k-points) on 4 vCPUs (AMD EPYC).", "r²SCAN+SOC single point with band energies, 2 runs (14 atoms, 25 k-points): 8 s (with a search for the band edges over many further k-points) and 12 s (bands at 14 k-points) on 16 vCPUs (AMD EPYC).", "Together these used 20 vCPU-minutes."]}}